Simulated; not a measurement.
{"material": "amorphous SiO₂/largely crystalline HfO₂ with an oxide layer of Ho, at 3.6×10¹⁴ cations/cm²", "family": "thinner and thicker dipole layers between amorphous silica and largely crystalline hafnia", "design": {"dopant": "Ho", "codopant": null, "share": 50, "cations": 4}, "added_cations_1e14_per_cm2": {"Ho": 3.63}, "method": "Learned potentials made this structure. NEP89 quenched the two films, and PET-MAD relaxed them, and then, with every mass set to 25 u, melted the middle of the stack at 5000 K, held it at 3200 K for 4.5 ps, cooled it to 1400 K in 9 ps and then to 100 K, and relaxed it. r²SCAN in our DFT code at 500 eV (PAW, Γ point, dipole correction) then relaxed it for up to 12 steps, towards 0.12 eV/Å. Atoms tagged 0 stayed where the potentials put them, and those tagged 2 moved as one body. The undoped stacks' and crystalline oxides' values were calculated beforehand in our DFT code, with the same PAW files. A threshold shift is the vacuum step of a blank, which is the same stack with a layer of HfO₂, less this stack's. The learned potential is poor for open 4f shells, so it melted Y in place of Ho, and only the DFT relaxation tells the two apart. There Ho is trivalent, with its 4f electrons held in the core, so their levels are left out of the gap. The blank's layer has as many cations as this one. What HSE06 adds to the blank is taken from a blank with eight. No cell was tested for whether bonds still join the silica to the hafnia.", "check_against_measurements": "At this dose the method failed its check. With La, Al and Y, mean shifts from the blank were 0.165 V off, where predicting no shift gives 0.166, though the three came out in the measured order. From the stack with no layer, which wasn't the check's zero, they were 0.05 V off. The measured values were interpolated or scaled from other doses, and the other elements and quantities are unchecked at this one. No measured shift was compared for Ho.", "limits": "There is no silicon channel, gate metal or fixed charge, and the layer was put at the interface by hand. The potentials have no explicit long-range electrostatics. PET-MAD's energies favour large dipoles more than r²SCAN's do, so it probably exaggerates differences between layers. The slab's free faces can set its gap. The melt's height is fixed by an assumed volume for each oxide, which the added thickness mostly repeats.", "note": "This is one small glass. Its step scatters from glass to glass by 0.6 to 1.2 V, depending on the layer, so only the mean of many is a prediction. A state's shares are as our DFT code divides it among the atoms, and another division would give other shares.", "caution": "Some of these results are doubtful; see the notes after them.", "zero_of_the_shifts": "The blank only adds HfO₂ to HfO₂, which should shift nothing, yet its vacuum step lies 0.21 ± 0.05 V from that of the stack with no layer, for an unknown cause. So the zero of these shifts is unsure by about that much, and those from the blank were mostly more negative than the measured ones. This layer's mean shift is negative from the blank and positive from the stack with no layer, so the calculation doesn't show which way it moves a threshold.", "threshold_shift_of_all_cells_V": {"mean": -0.063, "standard_error": 0.062, "cells": 128, "mean_from_the_stack_with_no_layer": 0.15}, "r2SCAN": {"vacuum_step_hafnia_less_silica_eV": -0.858, "slab_gap_eV": 4.331, "highest_filled_state_shares": {"Si": 0.0, "O": 0.96, "Hf": 0.04, "Ho": 0.0}, "lowest_empty_state_shares": {"Si": 0.0, "O": 0.42, "Hf": 0.57, "Ho": 0.01}, "threshold_shift_V": -1.081, "largest_force_left_eV_per_angstrom": 0.06, "dopants": {"Ho": {"effective_coordination_number": 5.82, "oxygen_bond_angstrom": 2.28, "share_of_its_oxygens_on_Si": 0.45, "share_of_its_oxygens_on_Hf": 0.68}}, "Si_O_Si_bridges": 42, "oxygens_on_one_Si": 12, "O_O_bonds": 0}, "structure_from_the_learned_potentials": {"cell_angstrom": [10.5, 10.5, 28.0], "elements": "Si O O Si O O O O O O O O O O Si O O O O Si O Si O Si O O O Si O O Si O Si Si O O O O O Si O O Si Si Si Si Si O O O O O O Si Si O O O Si Si Si Si O O O O O O Si Si O O O O O Hf O O Hf Hf O O O Hf Hf O Hf O Hf O O Hf O O O O O O O O O O Hf Hf O Hf O Hf Hf Hf O O Hf O O O O O O O O Hf O O O O O O Hf O O Hf O Hf Hf O Hf O Hf Hf Hf O O O O O Ho Ho O Ho O O Ho O", "tags": "0110000011001011011111110101001001100110111010111110011011000011000001101222211212122212221112222212212111211111211122111211212112221111222121221111111111", "positions_angstrom": [[5.218, 5.362, 8.045], [10.407, 0.671, 12.339], [7.994, 3.767, 9.134], [4.324, 3.213, 6.156], [1.137, 1.319, 5.972], [6.629, 0.207, 6.174], [0.399, 10.289, 8.126], [4.559, 6.758, 7.486], [2.53, 3.48, 10.293], [1.724, 4.103, 12.781], [2.836, 3.386, 5.514], [2.194, 7.564, 6.702], [0.942, 8.194, 9.89], [7.838, 1.337, 8.291], [1.305, 2.954, 9.386], [1.338, 6.276, 11.573], [4.456, 1.588, 6.285], [9.601, 9.83, 10.168], [8.323, 7.482, 12.16], [8.878, 9.39, 15.888], [5.362, 5.44, 9.658], [4.618, 9.645, 9.419], [4.649, 10.474, 10.871], [5.443, 5.217, 11.255], [0.028, 6.51, 5.553], [9.05, 0.256, 16.705], [10.154, 7.907, 7.707], [0.749, 5.464, 12.864], [5.563, 3.87, 5.28], [4.366, 4.037, 7.578], [2.924, 3.446, 11.854], [4.326, 9.26, 6.333], [7.028, 4.199, 5.982], [9.258, 4.747, 9.103], [1.005, 6.304, 14.218], [3.38, 8.829, 8.698], [7.637, 2.713, 6.19], [5.858, 8.656, 9.977], [4.523, 3.932, 11.736], [1.472, 2.885, 6.25], [3.056, 8.251, 11.421], [5.17, 0.504, 14.368], [5.973, 9.524, 11.365], [0.607, 7.782, 6.384], [1.466, 7.876, 11.377], [0.201, 0.11, 6.504], [10.103, 0.854, 10.758], [8.935, 5.958, 10.124], [3.163, 2.009, 12.554], [1.873, 8.053, 16.878], [0.803, 8.599, 12.658], [1.792, 2.91, 7.842], [9.182, 0.542, 6.193], [8.472, 5.971, 11.695], [7.656, 2.264, 9.626], [9.522, 5.233, 7.603], [6.303, 2.265, 10.442], [10.133, 9.107, 14.874], [10.381, 8.952, 8.939], [7.81, 1.194, 6.69], [5.103, 0.162, 6.726], [3.623, 8.076, 7.272], [0.097, 3.988, 9.585], [8.864, 1.845, 10.62], [5.194, 0.178, 8.334], [0.514, 9.245, 5.669], [6.644, 5.122, 7.277], [0.252, 3.848, 5.777], [9.777, 5.136, 6.016], [4.039, 7.716, 12.58], [6.988, 5.171, 11.812], [8.309, 4.967, 5.294], [4.007, 3.914, 19.064], [5.374, 8.417, 20.896], [5.375, 5.698, 20.711], [1.877, 6.952, 22.293], [1.876, 5.698, 20.711], [6.723, 6.894, 18.517], [5.23, 5.366, 18.454], [5.372, 1.697, 22.284], [7.891, 4.703, 16.058], [3.622, 0.404, 22.649], [3.47, 7.94, 14.067], [7.123, 9.534, 21.181], [0.124, 4.289, 21.199], [1.871, 3.172, 20.902], [1.51, 8.196, 14.833], [7.12, 2.844, 22.719], [8.87, 1.697, 22.287], [8.873, 3.175, 20.906], [4.128, 1.022, 17.304], [7.952, 3.384, 17.541], [3.912, 6.892, 18.65], [7.122, 8.098, 22.715], [1.867, 0.448, 20.698], [8.877, 5.703, 20.717], [8.87, 0.45, 20.698], [1.875, 8.419, 20.895], [10.425, 6.756, 18.791], [0.121, 2.843, 22.72], [5.372, 0.446, 20.697], [4.624, 6.316, 12.108], [3.623, 4.287, 21.191], [1.184, 2.974, 16.851], [1.222, 1.057, 17.767], [4.729, 2.046, 15.562], [3.625, 8.1, 22.714], [1.811, 6.544, 18.331], [9.478, 0.828, 18.537], [6.256, 5.098, 15.086], [5.084, 8.971, 16.656], [0.203, 2.621, 15.256], [5.374, 6.95, 22.294], [10.137, 9.464, 19.04], [0.89, 1.508, 10.009], [2.165, 10.168, 15.285], [7.12, 0.402, 22.654], [3.627, 5.655, 22.666], [7.663, 9.515, 14.775], [6.186, 7.012, 14.611], [5.616, 3.333, 14.171], [3.624, 9.535, 21.177], [1.625, 4.87, 17.424], [7.63, 1.621, 18.627], [7.124, 5.655, 22.671], [3.656, 9.532, 19.021], [8.874, 8.421, 20.903], [6.145, 2.665, 16.84], [8.743, 7.783, 18.765], [5.374, 3.171, 20.9], [0.132, 5.656, 22.674], [1.87, 1.697, 22.286], [6.939, 4.22, 19.021], [5.379, 8.456, 18.534], [5.72, 8.925, 14.817], [5.363, 8.7, 12.639], [0.125, 9.537, 21.179], [0.119, 0.402, 22.654], [8.876, 6.954, 22.3], [2.609, 10.216, 17.325], [7.123, 4.289, 21.196], [8.661, 8.138, 16.851], [3.621, 2.844, 22.715], [0.128, 8.1, 22.713], [7.14, 10.392, 11.967], [9.876, 2.873, 18.012], [9.085, 9.33, 12.821], [1.447, 1.452, 14.012], [4.985, 5.18, 16.514], [5.396, 1.955, 18.861], [2.79, 2.531, 15.56], [7.138, 9.347, 19.11], [5.477, 1.837, 12.363], [9.65, 5.184, 12.564]]}, "structure_after_r2SCAN": {"cell_angstrom": [10.5, 10.5, 28.0], "elements": "Si O O Si O O O O O O O O O O Si O O O O Si O Si O Si O O O Si O O Si O Si Si O O O O O Si O O Si Si Si Si Si O O O O O O Si Si O O O Si Si Si Si O O O O O O Si Si O O O O O Hf O O Hf Hf O O O Hf Hf O Hf O Hf O O Hf O O O O O O O O O O Hf Hf O Hf O Hf Hf Hf O O Hf O O O O O O O O Hf O O O O O O Hf O O Hf O Hf Hf O Hf O Hf Hf Hf O O O O O Ho Ho O Ho O O Ho O", "tags": "0110000011001011011111110101001001100110111010111110011011000011000001101222211212122212221112222212212111211111211122111211212112221111222121221111111111", "positions_angstrom": [[5.218, 5.362, 8.045], [10.369, 0.488, 12.312], [7.976, 3.715, 9.141], [4.324, 3.213, 6.156], [1.137, 1.319, 5.972], [6.629, 0.207, 6.174], [0.399, 10.289, 8.126], [4.559, 6.758, 7.486], [2.541, 3.33, 10.238], [1.702, 3.892, 12.662], [2.836, 3.386, 5.514], [2.194, 7.564, 6.702], [0.945, 8.165, 9.854], [7.838, 1.337, 8.291], [1.27, 2.881, 9.371], [1.213, 6.093, 11.43], [4.456, 1.588, 6.285], [9.543, 9.768, 10.133], [8.295, 7.278, 12.178], [8.787, 8.964, 15.741], [5.347, 5.354, 9.657], [4.664, 9.584, 9.375], [4.662, 10.256, 10.89], [5.418, 4.955, 11.221], [0.028, 6.51, 5.553], [8.991, -0.181, 16.563], [10.154, 7.907, 7.707], [0.704, 5.221, 12.72], [5.563, 3.87, 5.28], [4.366, 4.037, 7.578], [2.918, 3.206, 11.794], [4.326, 9.26, 6.333], [7.028, 4.199, 5.982], [9.241, 4.694, 9.083], [0.981, 6.026, 14.08], [3.38, 8.829, 8.698], [7.637, 2.713, 6.19], [5.913, 8.561, 9.826], [4.53, 3.64, 11.67], [1.472, 2.885, 6.25], [3.064, 7.948, 11.31], [5.079, 0.107, 14.207], [6.006, 9.267, 11.302], [0.607, 7.782, 6.384], [1.454, 7.686, 11.298], [0.201, 0.11, 6.504], [10.046, 0.777, 10.761], [8.89, 5.892, 10.102], [3.116, 1.752, 12.464], [1.771, 7.658, 16.734], [0.826, 8.421, 12.585], [1.792, 2.91, 7.842], [9.182, 0.542, 6.193], [8.433, 5.783, 11.669], [7.639, 2.214, 9.641], [9.522, 5.233, 7.603], [6.266, 2.146, 10.406], [10.059, 8.711, 14.749], [10.381, 8.952, 8.939], [7.81, 1.194, 6.69], [5.103, 0.162, 6.726], [3.623, 8.076, 7.272], [0.072, 3.925, 9.57], [8.815, 1.781, 10.668], [5.194, 0.178, 8.334], [0.514, 9.245, 5.669], [6.644, 5.122, 7.277], [0.252, 3.848, 5.777], [9.777, 5.136, 6.016], [4.027, 7.418, 12.476], [6.959, 4.964, 11.788], [8.309, 4.967, 5.294], [3.875, 3.308, 18.825], [5.211, 7.819, 20.677], [5.212, 5.1, 20.493], [1.714, 6.354, 22.074], [1.714, 5.1, 20.493], [6.577, 6.32, 18.28], [5.074, 4.783, 18.236], [5.209, 1.099, 22.066], [7.806, 4.232, 15.928], [3.459, -0.194, 22.431], [3.473, 7.697, 13.954], [6.96, 8.936, 20.963], [-0.038, 3.691, 20.98], [1.708, 2.574, 20.684], [1.465, 7.886, 14.711], [6.958, 2.246, 22.5], [8.708, 1.099, 22.069], [8.711, 2.577, 20.688], [4.04, 0.557, 17.153], [7.89, 2.868, 17.374], [3.781, 6.32, 18.45], [6.96, 7.5, 22.497], [1.704, -0.15, 20.48], [8.715, 5.105, 20.499], [8.708, -0.148, 20.48], [1.713, 7.821, 20.676], [10.256, 6.235, 18.582], [-0.041, 2.245, 22.502], [5.209, -0.152, 20.479], [4.522, 5.96, 12.111], [3.461, 3.689, 20.973], [1.108, 2.543, 16.738], [1.132, 0.611, 17.65], [4.654, 1.624, 15.429], [3.463, 7.502, 22.495], [1.662, 6.107, 18.173], [9.438, 0.336, 18.399], [6.22, 4.682, 14.914], [4.962, 8.517, 16.496], [0.138, 2.184, 15.148], [5.212, 6.352, 22.076], [10.003, 8.927, 18.835], [0.817, 1.448, 10.001], [2.088, 9.828, 15.16], [6.958, -0.196, 22.436], [3.464, 5.057, 22.448], [7.596, 9.157, 14.622], [6.11, 6.618, 14.514], [5.588, 2.907, 14.039], [3.462, 8.937, 20.959], [1.524, 4.461, 17.241], [7.58, 1.101, 18.458], [6.962, 5.057, 22.453], [3.506, 8.957, 18.83], [8.712, 7.823, 20.685], [6.12, 2.097, 16.671], [8.566, 7.239, 18.539], [5.212, 2.573, 20.681], [-0.031, 5.058, 22.456], [1.708, 1.099, 22.067], [6.771, 3.629, 18.822], [5.23, 7.887, 18.335], [5.657, 8.534, 14.688], [5.414, 8.312, 12.475], [-0.037, 8.939, 20.961], [-0.044, -0.196, 22.436], [8.714, 6.356, 22.081], [2.512, 9.774, 17.202], [6.961, 3.691, 20.978], [8.514, 7.682, 16.644], [3.459, 2.246, 22.497], [-0.034, 7.502, 22.495], [7.141, 10.161, 11.919], [9.816, 2.437, 17.924], [9.071, 9.131, 12.756], [1.445, 1.088, 13.91], [4.889, 4.606, 16.282], [5.368, 1.41, 18.671], [2.723, 2.145, 15.453], [6.975, 8.777, 18.902], [5.434, 1.542, 12.279], [9.6, 4.926, 12.471]]}, "notes_on_the_results": {"known_limit": "Where our DFT code holds a lanthanide's 4f shell in the core, it uses pslibrary's PAW files with an added f projector. That projector was set by agreement with VASP, so a repeat in VASP isn't wholly independent. "}, "run_times": ["melt and quench of 2 cells with the learned potential PET-MAD, 64 runs (154 atoms): 1,901 to 5,498 s each on 4 vCPUs (AMD EPYC, Intel Xeon).", "r²SCAN relaxation in our DFT code, 128 runs (154 atoms): 103 to 530 s each on 16 vCPUs (AMD EPYC, Intel Xeon).", "HSE06 single point in our DFT code, 4 runs (154 atoms): 610 to 1,066 s each on 16 vCPUs (AMD EPYC, Intel Xeon)."]}